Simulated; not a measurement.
{"formula": "CuFe5O8", "space_group": "F-43m", "property": "electronic permittivity and Born charges", "method": {"name": "HSE06 perturbation theory, with the ions held, on the structure from r²SCAN+U (U = 2.5 eV on Fe), in its magnetic order", "program": "dft", "known_error": "In our tests of HSE06 on 15 magnetic insulators, beside four in which it gave no value or didn't finish, the electronic permittivity was typically 6% from the measured one, and no crystal's mean error was much over 10%, except in two compounds of Eu, whose values were 20 and 51% too high."}, "notes": ["The indices and the reflectance, at normal incidence, hold well below the gap and above the vibrations, and the polarisability is by Clausius and Mossotti's relation.", "Tensors have x along a and y in the plane of a and b, and a Born tensor is that of the atom at its site's listed position, with a row for each direction of the field. An element's sites are numbered in the structure's order.", "The structure's stability wasn't tested in HSE06.", "The remaining notes are on the crystal's structure and ground state.", "r²SCAN binds monovalent Cu in oxides too weakly against divalent Cu and the metal, by about 0.1 eV for each Cu atom in our test against measurement. So it makes Cu₂O unstable against CuO and Cu, though the real one is stable.", "r²SCAN+U can choose the wrong magnetic order, or give one to a crystal that really has none."], "caution": "Some of these results are doubtful; see the notes after them.", "values": {"electronic_permittivity": 7.02, "refractive_index": 2.65, "principal_refractive_indices": [2.649, 2.649, 2.649], "birefringence": 0.0, "reflectance_below_the_gap": 0.204, "electronic_polarisability_Å3_per_formula_unit": 23.9, "electronic_permittivity_tensor": [[7.02, 0, 0], [0, 7.02, 0], [0, 0, 7.02]], "born_charges_e": [{"site": "Cu", "mean": 0.52}, {"site": "Fe1", "mean": 3.53}, {"site": "Fe2", "mean": 3.6, "tensor": [[3.6, 0.42, 0.42], [0.42, 3.6, 0.42], [0.42, 0.42, 3.6]]}, {"site": "O1", "mean": -2.62, "tensor": [[-2.62, -0.32, -0.32], [-0.32, -2.62, -0.32], [-0.32, -0.32, -2.62]]}, {"site": "O2", "mean": -2.0, "tensor": [[-2.0, 0.21, 0.21], [0.21, -2.0, 0.21], [0.21, 0.21, -2.0]]}]}, "structure": {"cell": {"a": 8.433}, "sites": [["Cu", "4a", 0, 0, 0], ["Fe", "4c", 0.25, 0.25, 0.25], ["Fe", "16e", 0.6276, 0.6276, 0.6276], ["O", "16e", 0.3813, 0.3813, 0.3813], ["O", "16e", 0.8644, 0.8644, 0.8644]], "relaxed_in": "r²SCAN+U (U = 2.5 eV on Fe)", "starting_structure": "a calculated one from the Alexandria database"}, "ground_state": {"method": "r²SCAN+U", "program": "dft", "energy_above_hull_meV_per_atom": 56, "magnetic_order": "ferrimagnetic"}, "notes_on_the_results": {"notes": ["Where the gap without exact exchange is narrow or closed, as it is here, HSE06's electronic permittivity can be far off.", "The remaining notes are on the crystal's structure and ground state.", "Learned potentials relaxed some other structures of this formula and put them higher, and DFT didn't calculate them, so one may still be lower.", "The crystal has moments on Cu, which has no U, and in our tests on such compounds so narrow a gap in r²SCAN+U was typically a seventh of HSE06's."]}, "run_times": {"this_property": ["HSE06 single point (14 atoms, 4×4×4 k-mesh, spin-polarised): 2.1 min on 16 vCPUs (Intel Xeon).", "HSE06 DFPT permittivity and Born charges with their ground state (14 atoms, 4×4×4 k-mesh, further k-points of its own for the field's response, spin-polarised): 5.4 min on 32 vCPUs (Intel Xeon).", "Together these used 3.4 vCPU-hours."]}}